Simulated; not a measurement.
{"formula": "Sr4Ru6O18Cl", "space_group": "I23", "property": "magnetocrystalline anisotropy and orbital moments", "method": {"name": "r²SCAN with spin–orbit coupling, by second variation with a local stand-in for r²SCAN's exchange–correlation kernel in the spins' response", "program": "dft", "known_error": "On 20 ferromagnetic metals in our tests, given their measured structures and orders, it had the measured easy direction for 15 and the anisotropy constant within a factor of two for 10, but another order can reverse its sign."}, "notes": ["These values belong to the calculated collinear order, which may well not be the real one, and another order would have others.", "The finest k-mesh has 1,000 points, with 215 empty bands and a smearing of 0.1 eV.", "An element's sites are numbered as they come in the structure.", "The remaining notes are on the crystal's structure and ground state.", "Without a U, r²SCAN can turn an insulating oxide or halide with moments into a metal.", "r²SCAN can give a metal moments that are too large, or that the real one lacks, and can choose the wrong order."], "caution": "The crystal's structure or ground state is in some doubt; see the notes after the results.", "structure": {"cell": {"a": 9.264}, "sites": [["Sr", "8c", 0.1851, 0.1851, 0.1851], ["Ru", "12e", 0.1611, 0.5, 0], ["Cl", "2a", 0, 0, 0], ["O", "12d", 0.367, 0, 0], ["O", "24f", 0.023, 0.2881, 0.6644]], "relaxed_in": "r²SCAN", "starting_structure": "a calculated one from the Materials Project"}, "values": {"anisotropy_constant_MJ_per_m3": null}, "ground_state": {"method": "r²SCAN", "program": "dft", "energy_above_hull_meV_per_atom": 0, "magnetic_order": "ferrimagnetic", "kind_of_order_is_decided_in_this_method": false}, "notes_on_the_results": {"notes": ["None of the figures below is given as a value, since it is an oxide or a halide that comes out as a metal, which is often false and then spoils the anisotropy.", "Spin–orbit coupling is added to the collinear state by second variation. In r²SCAN the spin moments within atomic spheres are Ru 1.39 and −1.28; O1 0.05 and 0.02; O2 ±0.15 and ±0.07 μB.", "The easy axis comes out as [1 1 −1]. Spins at right angles to it, along [2 −1 1], cost 0.367 meV per magnetic atom more, so K = 0.89 MJ/m³, to within about 0.09 from the k-points and their smearing. The order has less symmetry than the crystal, and these directions are for one of its domains.", "Orbital moments within atomic spheres, in second variation, with the spins along [1 1 −1] and then along [2 −1 1], and positive where parallel to the atom's spin: O2 0.003 and 0.003 μB.", "In the calculated order, spins are opposed in all of the Ru–Ru pairs at 2.98 Å and in half at 3.48 Å. The real crystal's pattern can be another.", "The remaining notes are on the crystal's structure and ground state.", "The magnetic order is undecided, since the lowest states are too close to rank with confidence.", "In its magnetic order, a distortion strains the crystal by up to 0.3% and shifts atoms by up to 0.01 Å, which is averaged out in the structure that is given.", "The ground state leaves out spin–orbit coupling, which is strong on Ru, and can change or remove the moments, and with them the order and any gap."]}, "run_times": {"this_property": ["r²SCAN single point with force-theorem magnetic anisotropy, 2 runs (29 atoms, 5×5×5 k-mesh, spin-polarised): 3.2 min and 18 min (10×10×10 k-mesh for the non-self-consistent bands) on 16 vCPUs (AMD EPYC).", "pymatgen, Ewald sums of magnetic dipoles: 1 s on 4 vCPUs (AMD EPYC).", "Together these used 5.8 vCPU-hours."]}}